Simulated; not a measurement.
{"formula": "VOF2", "space_group": "P1", "property": "surface energy and band edges", "of": {"face": "(1 -1 0)", "terminations": ["OF, with V2F2 at 0.48 Å beneath it as cut", "2 F, with V at 0.13 Å and F at 0.25 Å beneath it as cut"]}, "method": {"name": "r²SCAN+U (U = 1 eV on V) on a slab, with HSE06 for the band edges that are marked so", "program": "dft"}, "notes": ["The cut breaks 8.9 V–F (1.89 to 2.01 Å) and 3.0 V–O (1.64 to 2.08 Å) bonds per nm², for the two new faces together.", "The slab's two sides differ, so its energy and stress are their means, and any pair of numbers is in the order of the terminations.", "The slab is bare and stoichiometric. A learned potential (PET-OMat) chose its cut and starting positions, from which r²SCAN+U relaxed it, with its middle held.", "The remaining notes are on the crystal's structure and ground state.", "In our tests on five chlorides and bromides, the gap in r²SCAN with a U was up to 1.5 eV too narrow. We have tested no fluoride, whose gap may be several eV too narrow.", "r²SCAN+U can choose the wrong magnetic order, or give one to a crystal that really has none."], "caution": "Some of these results are doubtful; see the notes after them.", "values": {"mean_surface_energy_J_per_m2": null, "ionisation_energy_eV": null, "electron_affinity_eV": null}, "structure": {"cell": {"a": 5.136, "b": 5.128, "c": 13.11, "alpha": 90.09, "beta": 90.34, "gamma": 119.9}, "sites": [["V", "1a", 0, 0, 0], ["V", "1a", 0.0142, -0.0019, 0.4939], ["V", "1a", 0.3268, 0.7071, 0.3278], ["V", "1a", 0.3669, 0.6686, 0.8375], ["V", "1a", 0.628, 0.327, 0.1631], ["V", "1a", 0.7344, 0.3616, 0.6661], ["O", "1a", -0.0092, 0.5724, 0.7501], ["O", "1a", 0.0774, 0.7757, 0.4196], ["O", "1a", 0.3488, 0.2581, 0.0862], ["O", "1a", 0.411, -0.0044, 0.2524], ["O", "1a", 0.6521, 0.7494, 0.914], ["O", "1a", 0.9156, 0.2686, 0.5856], ["F", "1a", 0.0665, 0.3317, 0.9157], ["F", "1a", 0.2543, 0.9297, 0.9134], ["F", "1a", 0.2509, 0.3582, 0.4174], ["F", "1a", 0.3376, 0.106, 0.5858], ["F", "1a", 0.4108, 0.4056, 0.7472], ["F", "1a", 0.5805, -0.0019, 0.7422], ["F", "1a", 0.5965, 0.5976, 0.2565], ["F", "1a", 0.6553, 0.9356, 0.4223], ["F", "1a", 0.7469, 0.0758, 0.0867], ["F", "1a", 0.7469, 0.6807, 0.5886], ["F", "1a", 0.9349, 0.6725, 0.0865], ["F", "1a", 0.9933, 0.4112, 0.2503]], "relaxed_in": "r²SCAN+U (U = 1 eV on V)", "starting_structure": "a calculated one from the Materials Project", "slab": {"atoms": 120, "thickness_A": 22.2, "surface_cell": {"a": 5.14, "b": 13.11, "gamma": 90.4}}}, "ground_state": {"method": "r²SCAN+U", "program": "dft", "energy_above_hull_meV_per_atom": 26, "magnetic_order": "ferromagnetic", "kind_of_order_is_decided_in_this_method": false}, "notes_on_the_results": {"notes": ["The slab, or the cell that it's set against, may not have kept the crystal's state of spins and orbitals, since the slab has under a quarter of that cell's gap. So its figures are unreliable, and none is given as a value.", "In the slab's middle, the orbitals that have a U started from the crystal's own filling. Near its faces they went on from a thinner slab's, which had started from that too. The free atoms were slightly shaken. Some or all of the outer V ions ended in another filling than the crystal's. The outer ions' other fillings weren't searched, and one may lie lower.", "The remaining notes are on the crystal's structure and ground state.", "The crystal lies 26 meV per atom above another structure of this formula, one from our own calculations in space group Cc.", "The magnetic order is undecided, since the lowest states are too close to rank with confidence."], "on_the_method": {"known_error": "None applies, since it gives no value."}}, "run_times": {"this_property": ["The learned potential PET-OMat, first guess at the structure, which DFT may not use (24 atoms): 13 s on 4 vCPUs (AMD EPYC).", "The learned potential PET-OMat, screening and relaxations of candidate slabs, 3 runs (at most 96 atoms): from 1.8 min (1 face) to 13 min (16 faces) on 16 vCPUs, summing to 21 min.", "r²SCAN+U single point, 21 runs (spin-polarised): from 22 s (24 atoms, 48 k-points) to 14 min (120 atoms, 8 k-points, cell with vacuum) on 16 vCPUs, summing to 96 min.", "r²SCAN+U single point, 5 runs (120 atoms, spin-polarised, cell with vacuum): from 6.1 min (8 k-points) to 74 min (55 k-points) on 32 vCPUs, summing to 2.7 h.", "r²SCAN+U relaxation in a fixed cell, 12 runs (spin-polarised): from 30 s (24 atoms, 48 k-points, 7 steps) to 24 min (72 atoms, 24 k-points, cell with vacuum, 8 steps) on 16 vCPUs, summing to 2.0 h.", "r²SCAN+U single point with band energies, 3 runs (spin-polarised): from 19 s (24 atoms, 24 k-points, bands at 1 k-point) to 16 min (120 atoms, 18 k-points, bands at 22 k-points, cell with vacuum) on 16 vCPUs (Intel Xeon), summing to 29 min.", "HSE06 single point with band energies (24 atoms, 24 k-points, bands at 2 k-points, spin-polarised): 1.9 min on 16 vCPUs (Intel Xeon).", "HSE06 single point, 2 runs (72 atoms, 8 k-points, spin-polarised, cell with vacuum): 5.0 to 5.1 h each on 32 vCPUs (Intel Xeon).", "Together these used 478 vCPU-hours.", "These runs were for 5 cuts of its faces together."]}}